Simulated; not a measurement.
{"formula": "InN", "space_group": "P6_3mc", "property": "relaxed structure and ground state", "method": {"name": "MS2", "program": "VASP 6.6.1", "in_general": "The crystal is relaxed with density functional theory in VASP, a plane-wave PAW code, using MS2, a meta-GGA functional, with spin. DFT starts from a learned potential's guess (PET-MAD or PET-OMat) where that lies near the starting structure, and from the starting structure too where the guess goes far. A few collinear magnetic orders are tried wherever a moment survives, and the relaxation keeps the starting symmetry unless such an order lowers it. All this is at 0 K, for perfectly ordered crystals, without zero-point energy, spin–orbit coupling, a Hubbard U or long-range dispersion forces. VASP gives the energies, forces and stresses, and our own optimiser moves the atoms and the cell, with the stress corrected for the finite cutoff. In our tests, runs on one structure settled in states up to 0.17 eV per atom apart, and volumes were up to 8% too small."}, "structure": {"cell": {"a": 3.547, "c": 5.722}, "sites": [["In", "2b", "1/3", "2/3", 0], ["N", "2b", "1/3", "2/3", 0.3793]], "relaxed_in": "MS2", "starting_structure": "a measured one from the Crystallography Open Database", "before_relaxation": {"space_group": "P6_3mc", "cell": {"a": 3.533, "c": 5.693}, "sites": [["In", "2b", "1/3", "2/3", 0], ["N", "2b", "1/3", "2/3", 0.375]]}}, "values": {"volume_Å3_per_atom": 15.58, "density_g_per_cm3": 6.86, "formation_energy_eV_per_atom": 0.064, "band_gap_eV": 0.0, "magnetic_order": "none"}, "measured": ["Measured at an unlisted temperature: a = 3.533 Å and c = 5.693 Å (Juza and Hahn, Zeitschrift für anorganische und allgemeine Chemie, 1938; COD 1010169). Cells that old were often given in kX units, and so may be 0.2% too short. The relaxed volume is 1.3% larger. In the measured cell, the relaxed fractional coordinates put every atom within 0.02 Å of its measured place."], "notes_on_the_results": {"notes": ["Relaxed InN: space group P6_3mc, 4 atoms in the primitive cell, 15.58 Å³ per atom, 6.86 g/cm³", "Neighbours: In has 4 N (3 at 2.16 and 1 at 2.17 Å) [InN₄ tetrahedron]. N has 4 In (3 at 2.16 and 1 at 2.17 Å). The shortest In–In distance is 3.52 Å.", "Formation energy: 0.064 eV per atom, from tetragonal In (space group I4/mmm) and N₂ molecules.", "Magnetism: no moments survive from a start with parallel spins.", "Band gap (MS2): none, or under 0.05 eV, as the valence and conduction bands touch or nearly do. The density of states at the Fermi level, averaged over about 0.1 eV, is under 0.02 per eV per atom."]}, "run_times": {"this_calculation": ["VASP, MS2 single point (4 atoms, 100 k-points, spin-polarised, light settings): 81 s on 4 vCPUs (AMD EPYC).", "The learned potential PET-OMat, finite-difference Hessian to precondition DFT's relaxation, 2 runs (4 atoms): 11 to 16 s each on 4 vCPUs.", "VASP, MS2 relaxation (4 atoms, 486 k-points, 3 steps): 3.5 min on 4 vCPUs (AMD EPYC).", "VASP, MS2 relaxation (4 atoms, 2,250 k-points, 3 steps): 2.8 min on 16 vCPUs (AMD EPYC).", "VASP, MS2 single point with band energies (4 atoms, 847 k-points, bands at 620 k-points): 12 min on 4 vCPUs (AMD EPYC).", "Together these used 1.9 vCPU-hours."]}}